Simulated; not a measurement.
{"formula": "Pd4Ag3Te", "space_group": "I4/mmm", "property": "relaxed structure and formation energy", "method": {"name": "r²SCAN", "program": "dft", "known_error": "On alloys and other crystals with few anions or none in our tests, it missed measured formation enthalpies by 0.05 eV per atom and volumes by 1.5% on average. Its competing phases and elements may have used any of our builds. Put on one zero, their energies agreed within 0.13 meV per atom in nine of ten, but about one magnetic run in fifty ended in another state."}, "notes": ["A learned potential took the relaxation's first steps, and DFT finished it. No distortion of lower symmetry was looked for, except any that an order of spins or orbitals brings, so the crystal may be unstable against one.", "The values with spin–orbit coupling rest on a further run, with no atom moved. All the others leave it out.", "The hull is built from a list of measured and predicted phases of these elements, in the same method. Most of those were relaxed by a learned potential and then loosely by DFT, which in a few left the potential's cell as it was.", "In our tests the cohesive energies of 22 transition metals missed by 0.4 eV per atom on average, and a compound carries its elements' errors in proportion.", "The states at the Fermi level are averaged over about 0.1 eV.", "A label such as Ag1 counts that element's sites, in the structure's order.", "The formation energy is relative to fcc Pd (ferromagnetic in r²SCAN, unlike the real metal; the moments lower that metal by about 10 meV per Pd atom), fcc Ag and trigonal Te.", "Our list of phases has no other structure of this formula, so none was compared."], "caution": "Some of these results are doubtful; see the notes after them.", "values": {"formation_energy_eV_per_atom": -0.138, "energy_above_hull_meV_per_atom": 39, "cohesive_energy_eV_per_atom": 3.55, "band_gap_eV": 0.0, "states_at_fermi_level_per_eV_per_atom": 0.42, "unenhanced_sommerfeld_coefficient_mJ_per_K2_per_mol_of_atoms": 0.99, "density_g_per_cm3": 10.86, "volume_Å3_per_atom": 16.76, "magnetic_order": "none", "formation_energy_with_spin_orbit_eV_per_atom": -0.132, "band_gap_with_spin_orbit_eV": 0.0, "states_at_fermi_level_with_spin_orbit_per_eV_per_atom": 0.42, "dimensions_of_bonding": 3, "is_polar": false, "nearest_neighbours_Å": {"Pd–Ag": 2.78, "Pd–Te": 2.78}, "neighbours": {"Pd": "6 Ag (2 at 2.78, 2 at 2.79 and 2 at 2.84 Å), 2 Te at 2.78 Å and 2 Pd at 2.98 and 3.11 Å", "Ag1": "8 Pd at 2.78 Å and 2 Ag at 3.00 Å", "Ag2": "8 Pd (4 at 2.79 and 4 at 2.84 Å), 1 Ag at 3.00 Å and 1 Te at 3.10 Å", "Te": "8 Pd at 2.78 Å and 2 Ag at 3.10 Å"}, "lowest_mixture_of_other_formulas": [{"formula": "Pd6Ag5Te", "space_group": "Immm", "share_of_atoms": 0.794, "formation_energy_eV_per_atom": -0.144, "structure_is_from": "Alexandria"}, {"formula": "Pd3Te2", "space_group": "R32", "share_of_atoms": 0.147, "formation_energy_eV_per_atom": -0.398, "structure_is_from": "OQMD"}, {"formula": "PdAg3", "space_group": "P4/mmm", "share_of_atoms": 0.059, "formation_energy_eV_per_atom": -0.075, "structure_is_by_analogy": true}], "energy_above_that_mixture_meV_per_atom": 39}, "structure": {"cell": {"a": 4.691, "c": 12.186}, "sites": [["Pd", "8g", 0, 0.5, 0.1223], ["Ag", "2a", 0, 0, 0], ["Ag", "4e", 0, 0, 0.2459], ["Te", "2b", 0, 0, 0.5]], "relaxed_in": "r²SCAN", "before_relaxation": {"source": "a calculated one from the Alexandria database", "space_group": "I4/mmm", "cell": {"a": 4.771, "c": 12.127}, "sites": [["Pd", "8g", 0, 0.5, 0.1219], ["Ag", "2a", 0, 0, 0], ["Ag", "4e", 0, 0, 0.2458], ["Te", "2b", 0, 0, 0.5]]}}, "notes_on_the_results": {"notes": ["In a separate calculation of its elastic constants at 0 K, a strain lowered the structure's energy, so it came out mechanically unstable. These values are for it undistorted.", "No lower state came from starting with parallel spins."]}, "run_times": {"relaxation_and_ground_state": ["The learned potential PET-MAD, first guess at the structure, which DFT may not use (8 atoms): 10 s on 4 vCPUs (AMD EPYC).", "r²SCAN single point, 5 runs (8 atoms): from 7 s (75 k-points, spin-polarised) to 15 s (864 k-points) on 4 vCPUs (AMD EPYC), summing to 48 s.", "r²SCAN relaxation (8 atoms, 256 k-points, 8 steps): 19 s on 4 vCPUs (AMD EPYC).", "r²SCAN relaxation (8 atoms, 864 k-points, 5 steps): 13 s on 16 vCPUs (AMD EPYC).", "r²SCAN single point with band energies (8 atoms, 400 k-points, bands at 153 k-points): 21 s on 4 vCPUs (AMD EPYC).", "r²SCAN single point with density of states (8 atoms, 147 k-points, 1,176-point k-mesh for the density of states): 15 s on 4 vCPUs (AMD EPYC).", "r²SCAN+SOC single point with density of states (8 atoms, 147 k-points, 1,176-point k-mesh for the density of states): 17 s on 16 vCPUs (AMD EPYC).", "Together these used 16 vCPU-minutes."]}}